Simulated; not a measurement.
{"formula": "AgNO2", "space_group": "Imm2", "property": "Bader charges", "method": {"name": "r²SCAN+rVV10, with Bader's analysis of the density", "program": "our DFT code", "known_error": "In our tests on over 100 crystals, our DFT code's and VASP's mean charges of an element differed by 0.01 e in the median, and by about 0.3 e at most, in perchlorates, where our DFT code's match a calculation with all the electrons."}, "notes": ["A Bader charge is not an oxidation state: in a salt it's usually smaller, and in an alloy it also counts how the atoms share the space.", "Our own script averages the atoms' charges, and gives any maximum of the density on a bond between two like atoms of a non-metal or metalloid to those atoms.", "The remaining notes are on the crystal's structure and ground state.", "r²SCAN+rVV10 puts Cu's and Ag's filled d levels too high, so such a compound's gap is typically 0.8 to 1.5 eV too narrow, and can close."], "caution": "The crystal's structure or ground state is in some doubt; see the notes after the results.", "values": {"mean_charges_e": {"Ag": 0.72, "N": 0.47, "O": -0.59}, "mean_basin_volumes_Å3": {"Ag": 18.1, "N": 8.7, "O": 12.2}}, "structure": {"cell": {"a": 3.159, "b": 6.336, "c": 5.115}, "sites": [["Ag", "2a", 0, 0, 0], ["N", "2a", 0, 0, 0.4414], ["O", "4d", 0, 0.1662, 0.5738]], "relaxed_in": "r²SCAN+rVV10", "starting_structure": "a measured one from the Crystallography Open Database"}, "ground_state": {"method": "r²SCAN+rVV10", "program": "our DFT code", "energy_above_hull_meV_per_atom": 103, "magnetic_order": "none"}, "notes_on_the_results": {"notes": ["The remaining notes are on the crystal's structure and ground state.", "Its volume ends 9% smaller and its cell's a ends 10% shorter than in the measured structure from which it began, which is beyond the usual error.", "The crystal's strongest bonds, judged by their lengths, formed chains before its relaxation, and now form a three-dimensional network."]}, "run_times": {"this_property": ["Our DFT code, r²SCAN+rVV10 single point with Bader charges (4 atoms, 720 k-points): 7 s on 4 vCPUs (AMD EPYC)."]}}